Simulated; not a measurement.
{"material": "P2₁3 RhSi(111) on Fm-3m Co₂MnSi(111)", "family": "joints between two conductors", "design": {"substrate": "Co2MnSi", "film": "RhSi", "fit": 1}, "method": "One abrupt interface between two stoichiometric slabs in vacuum, at 0 K, with the film strained to the substrate. Indices are on the axes of each space group's standard setting. Each crystal was relaxed beforehand in r²SCAN+rVV10 in VASP. The learned potential PET-MAD ranked its faces and endings, and with D3 chose the arrangement, and but for magnetic metals and some other magnets set the film's thinning and inner displacements and each slab's far face, which DFT holds as they are. r²SCAN+rVV10 in our DFT code (PAW, 480 eV, dipole correction) relaxed up to 6 Å on each side of the interface, and the same atoms of each slab alone, for up to three pairs of endings. The values are those of the pair with the highest work of separation less the cost of its two cuts, which is the potential's less what the bare slabs gain in DFT.", "check_against_measurements": {"summary": "The works were compared with published values for 30 pairs. The 6 pairs of solid elements, whose values rest on estimated surface energies, were 0.27 J/m² off (root mean square), but the 24 of a metal on a carbide, nitride or boride, mostly measured as liquid drops and then raised by 28% (the median by which the solid metals' calculated surface energies exceed their liquids' measured surface tensions), were 1.3 J/m² too high on average, and their differences hardly beat predicting none (1.15 against 1.26 J/m²). The work functions of 41 faces, nearly all of elements, were 0.31 eV off, and 0.11 eV too low on average. Works between other compounds, and the distance, are unchecked. About a fifth of the library was added after this comparison: most of its magnets, ordered alloys and semimetals, every crystal of over 24 atoms, and those with Pr, Nd or a noble gas.", "properties": {"work of separation": {"bar": "missed, with an error in a change of 1.18 J/m², against a bar of 0.45 and 1.44 for predicting no change", "least_change_taken_as_resolved": "1.45 J/m²"}, "contact potential": {"bar": "missed, with an error in a change of 0.41 eV, against a bar of 0.30 and 0.82 for predicting no change", "least_change_taken_as_resolved": "0.45 eV"}}}, "warnings": ["Nothing tests how far the two crystals would react in time, or whether this interface could be grown. Other faces, endings or oxygen contents can give very different values."], "substrate": {"formula": "Co2MnSi", "space_group": "Fm-3m", "lattice_lengths_A": [5.573, 5.573, 5.573], "face": "(111)", "cells_in_the_ending": 1, "outer_planes_before_relaxing": "Co, Mn at 0.8 Å, Co at 1.6 Å, Si at 2.4 Å", "on_the_relaxed_bare_face": "each element's outermost atom lies at a depth of 0.0 Å for Co, 0.8 Å for Mn and 2.3 Å for Si", "bare_work_function_eV": 3.94}, "film": {"formula": "RhSi", "space_group": "P2_13", "lattice_lengths_A": [4.678, 4.678, 4.678], "face": "(111)", "cells_in_the_ending": 1, "outer_planes_before_relaxing": "RhSi, Rh₃ at 1.0 Å, Si₃ at 1.9 Å, RhSi at 2.8 Å", "on_the_relaxed_bare_face": "each element's outermost atom lies at a depth of 0.0 Å for Rh and 0.1 Å for Si", "note": "The lattice lengths are the unstrained crystal's, and the bare levels the strained film's.", "bare_work_function_eV": 4.62}, "fit": "1 cell of RhSi(111) on 3 of Co₂MnSi(111), with [1-10] along [1-21], in 40.3 Å² and 88 atoms; the film is strained by +3.2% and +3.2% in the plane and −1.0% along its normal", "values": {"work_of_separation_J_per_m2": 5.23, "shortest_distance_across_A": 2.36, "contact_potential_eV": 0.68}, "standard_errors": {}, "definitions": {"work_of_separation_J_per_m2": "The energy to part the interface into two relaxed slabs, with the film still strained.", "shortest_distance_across_A": "The shortest distance between an atom of the substrate and one of the film.", "contact_potential_eV": "The film's work function less the substrate's, on the bare faces that join."}, "search": ["the learned potential PET-MAD, with D3's dispersion, relaxed 126 placings of 9 pairs of endings, and has a work of separation of 5.35 J/m² for this one", "Co₂MnSi ends, before relaxing and in one cell of its face, in Co, Mn at 0.8 Å, Co at 1.6 Å, Si at 2.4 Å", "RhSi ends, before relaxing and in one cell of its face, in RhSi, Rh₃ at 1.0 Å, Si₃ at 1.9 Å, RhSi at 2.8 Å", "RhSi is chiral, and the search may have laid it in either hand", "the potential has no spin, and was given Ni in place of Co", "in the search, ferromagnetic Co₂MnSi kept its bulk's structure throughout"], "other_endings": ["in the same DFT with Co₂MnSi ending in Mn, Co at 0.8 Å, Si at 1.6 Å, Co at 2.4 Å, which ranks 0.53 J/m² behind: contact potential +0.48 eV and work of separation 4.61 J/m², with a bare work function of 4.14 eV for Co₂MnSi and Rh–Mn nearest across (its joined cell's furthest atom, of Rh, moved 0.38 Å)", "in the same DFT with Co₂MnSi ending in Mn, Co at 0.8 Å, Si at 1.6 Å, Co at 2.4 Å and RhSi ending in Si, Rh₃ at 0.9 Å, Si₃ at 1.7 Å, RhSi at 2.6 Å, which ranks 0.90 J/m² behind: contact potential +0.80 eV and work of separation 4.13 J/m², with a bare work function of 4.14 eV for Co₂MnSi, a bare work function of 4.94 eV for RhSi and Si–Mn nearest across (its joined cell's furthest atom, of Mn, moved 0.37 Å)"], "bonding": "shortest distance across 2.36 Å (Si–Co, the film's atom first); contacts within 1.17 times their covalent radii and 0.7 Å of both atoms' shortest: Si–Co 17.3 per nm² at 2.36–2.57 Å, Rh–Co 24.8 per nm² at 2.47–2.83 Å, Rh–Mn 14.9 per nm² at 2.65–2.85 Å, Si–Mn 7.4 per nm² at 2.78 Å", "structure": {"cell_A": [[0.0, 6.826, 0.0], [-5.911, -3.413, 0.0], [0.0, 0.0, 38.4]], "symbols": "Si Co Mn Co Si Co Mn Co Si Co Mn Co Si Co Mn Co Si Co Mn Co Si Co Mn Co Si Co Mn Co Si Co Mn Co Si Co Mn Co Si Co Mn Co Si Co Mn Co Si Co Mn Co Si Si Si Rh Rh Rh Si Rh Si Si Si Rh Rh Rh Si Rh Si Si Si Rh Rh Rh Si Rh Si Si Si Rh Rh Rh Si Rh Si Si Si Rh Rh Rh Si Rh", "substrate_atoms": 48, "positions_from_the_learned_potential_A": [[-1.97, 1.14, 6.74], [-3.94, 2.28, 7.54], [-3.94, 0.0, 8.35], [-1.97, 1.14, 9.15], [-3.94, 2.28, 9.96], [-3.94, 0.0, 10.76], [-1.97, 1.14, 11.57], [-3.94, 2.28, 12.37], [-3.94, 0.0, 13.18], [-1.97, 1.14, 13.98], [-3.94, 2.28, 14.78], [-3.94, 0.0, 15.59], [-1.97, 1.14, 16.39], [-3.94, 2.28, 17.2], [-3.94, 0.0, 18.0], [-1.97, 1.14, 18.81], [-3.94, -2.28, 6.74], [-5.91, -1.14, 7.54], [0.0, 0.0, 8.35], [-3.94, -2.28, 9.15], [-5.91, -1.14, 9.96], [0.0, 0.0, 10.76], [-3.94, 4.55, 11.57], [-5.91, -1.14, 12.37], [0.0, 0.0, 13.18], [-3.94, 4.55, 13.98], [-0.0, 2.28, 14.78], [0.0, 0.0, 15.59], [-3.94, 4.55, 16.39], [-0.0, 2.28, 17.2], [0.0, 0.0, 18.0], [-3.94, 4.55, 18.81], [-0.0, 4.55, 6.74], [-1.97, 5.69, 7.54], [-1.97, 3.41, 8.35], [-0.0, 4.55, 9.15], [-1.97, 5.69, 9.96], [-1.97, 3.41, 10.76], [0.0, 4.55, 11.57], [-1.97, 5.69, 12.37], [-1.97, 3.41, 13.18], [0.0, 4.55, 13.98], [-1.97, 5.69, 14.78], [-1.97, 3.41, 15.59], [0.0, 4.55, 16.39], [-1.97, 5.69, 17.2], [-1.97, 3.41, 18.0], [0.0, 4.55, 18.81], [-5.66, 0.77, 31.66], [-1.77, 1.52, 31.66], [-4.36, -2.31, 31.66], [-2.13, 3.82, 31.09], [-0.26, 6.46, 31.09], [-3.49, -0.06, 31.09], [-3.93, 2.27, 30.31], [-5.9, -1.15, 29.81], [-1.65, 0.53, 29.21], [-3.57, -1.72, 29.21], [-0.66, 4.57, 29.21], [-3.95, 0.57, 28.44], [-2.45, 3.1, 28.44], [-5.39, 3.13, 28.44], [-5.9, -1.15, 27.47], [-1.96, 5.68, 27.18], [-3.64, 3.98, 26.55], [-5.56, 1.66, 26.55], [-2.59, 1.16, 26.56], [-0.04, 0.56, 25.78], [-4.4, -0.33, 25.78], [-1.45, 3.16, 25.78], [-1.96, 5.68, 24.83], [-3.93, 2.27, 24.53], [-5.61, 0.58, 23.89], [-1.64, 1.65, 23.89], [-4.55, -2.26, 23.89], [-1.99, 3.96, 23.14], [-0.45, 6.51, 23.13], [-3.43, -0.26, 23.13], [-3.94, 2.28, 22.15], [-5.91, -1.14, 21.95], [-1.72, 0.7, 21.23], [-3.68, -1.84, 21.23], [-0.5, 4.56, 21.23], [-4.05, 0.53, 20.52], [-2.36, 3.05, 20.51], [-5.4, 3.26, 20.51], [-5.91, -1.13, 19.47], [-1.97, -1.14, 19.68]], "relaxed_positions_A": [[-1.97, 1.14, 6.74], [-3.94, 2.28, 7.54], [-3.94, 0.0, 8.35], [-1.97, 1.14, 9.15], [-3.94, 2.28, 9.96], [-3.94, 0.0, 10.76], [-1.97, 1.14, 11.57], [-3.94, 2.28, 12.37], [-3.94, 0.0, 13.18], [-1.97, 1.14, 13.98], [-3.94, 2.28, 14.79], [-3.94, -0.01, 15.58], [-1.98, 1.15, 16.4], [-3.94, 2.28, 17.18], [-3.93, 0.0, 17.99], [-1.99, 1.17, 18.83], [-3.94, -2.28, 6.74], [-5.91, -1.14, 7.54], [0.0, 0.0, 8.35], [-3.94, -2.28, 9.15], [-5.91, -1.14, 9.96], [0.0, 0.0, 10.76], [-3.94, 4.55, 11.57], [-5.91, -1.14, 12.37], [0.0, 0.0, 13.18], [-3.94, 4.55, 13.98], [-0.0, 2.28, 14.78], [-0.01, 0.0, 15.58], [-3.95, 4.53, 16.4], [-0.0, 2.28, 17.2], [-0.01, -0.02, 17.99], [-3.96, 4.52, 18.83], [0.0, 4.55, 6.74], [-1.97, 5.69, 7.54], [-1.97, 3.41, 8.35], [0.0, 4.55, 9.15], [-1.97, 5.69, 9.96], [-1.97, 3.41, 10.76], [0.0, 4.55, 11.57], [-1.97, 5.69, 12.37], [-1.97, 3.41, 13.18], [-0.0, 4.55, 13.98], [-1.97, 5.69, 14.77], [-1.97, 3.42, 15.58], [0.02, 4.55, 16.4], [-1.97, 5.69, 17.15], [-1.98, 3.43, 17.99], [0.04, 4.55, 18.83], [-5.67, 0.78, 31.74], [-1.78, 1.53, 31.73], [-4.37, -2.3, 31.74], [-2.15, 3.83, 31.17], [-0.27, 6.47, 31.17], [-3.5, -0.05, 31.17], [-3.95, 2.28, 30.39], [-5.91, -1.14, 29.88], [-1.66, 0.54, 29.29], [-3.58, -1.71, 29.29], [-0.68, 4.58, 29.28], [-3.96, 0.58, 28.51], [-2.47, 3.11, 28.51], [-5.41, 3.14, 28.51], [-5.91, -1.14, 27.55], [-1.97, 5.69, 27.26], [-3.66, 3.99, 26.63], [-5.58, 1.66, 26.63], [-2.61, 1.17, 26.63], [-0.05, 0.57, 25.86], [-4.41, -0.32, 25.86], [-1.46, 3.17, 25.86], [-1.97, 5.69, 24.9], [-3.95, 2.28, 24.68], [-5.65, 0.6, 23.97], [-1.64, 1.64, 23.97], [-4.54, -2.24, 23.97], [-2.11, 3.97, 23.21], [-0.42, 6.43, 23.21], [-3.39, -0.16, 23.21], [-3.94, 2.28, 22.25], [-5.91, -1.13, 22.15], [-1.73, 0.66, 21.34], [-3.65, -1.82, 21.34], [-0.54, 4.58, 21.34], [-4.1, 0.5, 20.59], [-2.32, 3.02, 20.59], [-5.4, 3.3, 20.59], [-5.91, -1.14, 19.56], [-1.97, -1.14, 19.72]], "largest_force_eV_per_A": 0.052}, "run_times": ["structure search with the learned potential PET-MAD and D3 (88 atoms): 320 s on 16 vCPUs (AMD EPYC).", "r²SCAN+rVV10 relaxation of a slab in our DFT code, 8 runs (40 to 88 atoms): 56 to 3,882 s each on 16 vCPUs (AMD EPYC, Intel Xeon).", "r²SCAN+rVV10 single point of a slab in our DFT code, 6 runs (40 to 88 atoms): 31 to 1,214 s each on 16 vCPUs (AMD EPYC, Intel Xeon).", "r²SCAN+rVV10 single point of a slab in our DFT code (88 atoms): 14,546 s on 16 vCPUs (Intel Xeon)."]}